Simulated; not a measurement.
{"formula": "Y3PdPt2In3", "space_group": "P-62m", "property": "phonon-limited electrical resistivity", "method": {"name": "Harmonic phonons and their coupling to the electrons by linear response in PBEsol, with spin–orbit coupling, and then the Boltzmann equation, whose result our own script scales to the converged plasma energy", "program": "dft", "known_error": "In our tests on 16 heavy metals it gave 0.6 to 1.3 times the measured resistivities, and typically 0.85 times."}, "notes": ["Pd and Pt are ordered here on sites with like surroundings, over which a real sample may mix them at random. The resistivity is the ordered model's. Scattering by disorder is left out, and can far outweigh the phonons', so the disordered alloy's may be many times higher.", "The mesh of phonons stands for a supercell 11 Å wide. The electrons' smearing of 0.4 eV, with which the phonons were calculated, can hide a weak charge-density wave. For the sums over the Fermi surface, the phonons and their coupling were interpolated onto a much denser mesh.", "The resistivity that is given without an axis is the inverse of the conductivity's mean over directions, the mean free path is a mean too, and the plasma energy a root mean square.", "Spin fluctuations are left out, and if they are strong here they would add to the resistivity.", "In our tests on 19 superconductors, which were without spin–orbit coupling, λ in PBEsol missed the value inferred from experiment by a factor of 1.4 on average.", "It's in PBEsol since we don't run r²SCAN's linear response with spin–orbit coupling."], "caution": "Some of these results are doubtful; see the notes after them.", "structure": {"cell": {"a": 7.677, "c": 3.817}, "sites": [["Y", "3f", 0.4107, 0, 0], ["Pd", "1a", 0, 0, 0], ["Pt", "2d", "1/3", "2/3", 0.5], ["In", "3g", 0.7422, 0, 0.5]], "relaxed_in": "r²SCAN", "starting_structure": "a calculated one from the Open Quantum Materials Database"}, "values": {"resistivity_300K_microohm_cm": 40, "resistivity_by_axis_300K_microohm_cm": {"a": 62, "c": 23}, "resistivity_rise_300K_percent_per_K": 0.35, "resistivity_77K_microohm_cm": 7.6, "resistivity_of_8nm_wire_along_best_of_three_axes_300K_microohm_cm": 28, "current_weighted_mean_free_path_300K_nm": 6.0, "drude_lifetime_300K_fs": 9.7, "electronic_thermal_conductivity_by_wiedemann_franz_300K_W_per_m_K": 19, "plasma_energy_eV": 3.6, "plasma_energy_by_axis_eV": {"a": 2.8, "c": 4.8}, "root_mean_square_fermi_speed_1e6_m_per_s": 0.39, "states_of_both_spins_at_fermi_level_per_eV_per_atom": 0.67, "electron_phonon_coupling_lambda": 0.42, "transport_electron_phonon_coupling": 0.46, "phonon_energy_below_which_half_of_the_transport_coupling_lies_meV": 13, "phonon_energy_below_which_half_of_the_resistivity_at_77K_lies_meV": 11}, "ground_state": {"method": "r²SCAN", "program": "dft", "energy_above_hull_meV_per_atom": 0, "magnetic_order": "none"}, "notes_on_the_results": {"notes": ["The values aren't for the structure given, but for the one to which it relaxes again in PBEsol without spin–orbit coupling, where its volume is 2.7% smaller.", "In μΩ cm, the resistivity is 1207 times the transport coupling, λ_tr, over the square of the plasma energy in eV, times 0.98 for how fully 300 K excites the phonons, and times 0.94 for the rest: the current favours the states that scatter least, and the bands change within kT of the Fermi level. The rise with temperature and the value at 77 K are by Ziman's formula, which at 77 K lay 10 to 80% above the full Boltzmann equation in our tests.", "The wire is a square one along c, the best of three directions at right angles, whose walls scatter every electron diffusely. Wires in other directions may differ: in our two tests on cubic metals, they gave up to 7% more in NiAl, and about twice as much in ReO₃.", "The mean free path isn't scaled to the converged plasma energy, and its convergence with the mesh for the Fermi surface wasn't checked. With an eighth of the points on the mesh for the Fermi surface, the resistivity comes out within 1%, and the wire's differs by 2%. The full mesh's density of states is within 3% of the converged one. The phonons' own mesh wasn't refined. At q = (0, 0, 0.5) and q = (0.5, 0, 0.5) in the reciprocal axes of the cell that is given, where a distortion would double the primitive cell, the phonons are merely interpolated, so an instability there could be missed."]}, "run_times": {"this_property": ["PBEsol single point, 2 runs (9 atoms): 13 s (54 k-points) and 25 s (637 k-points) on 4 vCPUs (Intel Xeon).", "PBEsol relaxation (9 atoms, 250 k-points, 6 steps): 43 s on 4 vCPUs (Intel Xeon).", "PBEsol relaxation (9 atoms, 637 k-points, 6 steps): 21 s on 16 vCPUs (Intel Xeon).", "PBEsol+SOC DFPT electron–phonon coupling with its ground state, Boltzmann resistivity and Eliashberg equations (9 atoms, 324 k-points, 12-point q-mesh, 6,144-point fine k- and q-mesh): 1.9 h on 60 vCPUs (Intel Xeon).", "Together these used 114 vCPU-hours."]}}